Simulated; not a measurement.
{"formula": "K3NbSe4", "space_group": "Pnma", "property": "point defect", "of": {"defect": "N on Se's site", "site": ["Se", "4c", 0.19, 0.25, 0.7624]}, "method": {"name": "HSE06 supercell at one k-point, with the atoms held where r²SCAN+rVV10 left them after a search in PBEsol, and corrected for its size", "program": "VASP 6.6.1, with our DFT code for the band gap and the permittivities, and pydefect 0.10.1 for the correction", "known_error": "Only two deep acceptors' levels were checked, which were 0.06 and 0.13 eV deeper than measured; it binds localised holes less deeply than our study in r²SCAN, by up to 2 eV in the widest gaps."}, "notes": ["Charges from +1 to −1 were calculated, in a supercell of 64 atoms whose images lie 13.6 Å apart. There, at one mean-value k-point, away from Γ, VASP relaxed 13 defect structures with PBEsol, and then, with r²SCAN+rVV10, the best at each charge that the defect held. A relaxation stops, often at its first step in the second functional, once it is predicted to gain under 4 meV more in the first or 8 meV in the second, and that gain is counted. One that runs out of steps may have up to 50 meV left. The size correction (after Kumagai and Oba) uses a static permittivity of 6.9 to 10.8 by axis. Of three sites it is on the one that is lowest at a charge of −1, by 0.41 and 0.45 eV in PBEsol. Its other charges were started only there, and on another site its levels may differ.", "Only the nearest neighbours are listed, so longer bonds may be left out.", "The remaining notes are on the crystal's structure and ground state.", "The gap in r²SCAN+rVV10 is typically 20 to 30% too narrow, by our tests."], "caution": "Some of these results are doubtful; see the notes after them.", "structure": {"cell": {"a": 9.597, "b": 11.005, "c": 9.659}, "sites": [["K", "4c", 0.1298, 0.25, 0.0886], ["K", "8d", 0.0562, 0.5457, 0.2923], ["Nb", "4c", 0.2122, 0.25, 0.5156], ["Se", "4c", 0.19, 0.25, 0.7624], ["Se", "4c", 0.4824, 0.25, 0.0848], ["Se", "8d", 0.1657, 0.5698, 0.9479]], "relaxed_in": "r²SCAN+rVV10", "starting_structure": "a calculated one from the Materials Project"}, "values": {"host_band_gap_eV": 2.66, "stable_charges": [0, -1], "further_charges_may_be_stable": true, "transition_levels": [{"charges": "0/-1", "above_valence_band_eV": null, "below_conduction_band_eV": null}]}, "ground_state": {"method": "r²SCAN+rVV10", "program": "our DFT code", "energy_above_hull_meV_per_atom": 0, "magnetic_order": "none"}, "notes_on_the_results": {"notes": ["VASP then ran HSE06 on three of the defect's structures and on the perfect cell, with the atoms held. Those are the states that were stable in r²SCAN or might become so, and the hybrid hasn't tested any other charge. The valence-band top is the perfect cell's highest level, moved by r²SCAN's step from its k-point to the true top, and the gap of 2.7 eV is HSE06's by our DFT code.", "As the Fermi level rises through the gap, the defect's charge goes from 0 to −1. (0/−1) isn't settled: at a charge of 0, the study in r²SCAN, with self-interaction taken out, traps its hole, and the hybrid binds it less than that study does, and by under 0.6 eV if at all, on a structure from that study. It isn't known whether the defect can turn positive.", "Counting from the valence-band top, the study from r²SCAN+rVV10's energies, in the same gap, has (0/−1) at 0.94 eV. That study's energy at a charge of 0 isn't plain r²SCAN's, whose self-interaction tends to spread a carrier. The trapped hole's energy is taken from its orbital, as calculated in the same structure without that carrier.", "At a charge of −1, it has 1 Nb at 1.80 Å and 3 K at 2.87 to 3.09 Å, where Se had 1 Nb at 2.39 Å and 3 K at 3.20 to 3.30 Å, and lies 0.5 Å off the site, and one K atom has moved 0.8 Å towards the defect's site.", "At a charge of −1, HSE06 leaves a force of 1.0 eV/Å, net of any in the perfect cell, on an atom, so that state might gain up to some tenths of an eV by relaxing. With self-interaction taken out, the study in r²SCAN traps a hole 0.94 eV from the valence-band top, at a charge of 0. Methods can differ by half an eV or more on such a carrier, even on one structure.", "These further numbers aren't settled. A state at a charge of 0 isn't counted, since a carrier is bound less than in r²SCAN with its self-interaction taken out. If it is counted, then by HSE06's own states, at 0 and −1, (0/−1) lies 0.49 eV above the valence-band top.", "No starting structure put a second hole into the first one's distortion, so a state with two may lie lower than any here, which would deepen its level or add one.", "HSE06 often makes so wide a gap too narrow, by a few tenths of an eV or, in the widest, by over 2 eV, so levels may lie further from one edge or both than is given, and one just inside the true gap may be missed."]}, "run_times": {"this_property": ["Our DFT code, r²SCAN single point (32 atoms, 8 k-points): 24 s on 4 vCPUs (AMD EPYC).", "Our DFT code, r²SCAN single point (32 atoms, 36 k-points): 13 s on 16 vCPUs (AMD EPYC).", "Our DFT code, r²SCAN single point with band energies, 2 runs (32 atoms): 9 s (3×3×3 k-mesh, bands at 4 k-points) and 27 s (8 k-points, bands at 46 k-points) on 16 vCPUs (AMD EPYC).", "Our DFT code, r²SCAN single point with band energies (32 atoms, 8 k-points, bands at 4 k-points): 27 s on 4 vCPUs (AMD EPYC).", "Our DFT code, HSE06 single point (32 atoms, 4 k-points): 3.0 min on 32 vCPUs (Intel Xeon).", "Our DFT code, r²SCAN DFPT Γ-point phonons, permittivity and Born charges with their ground state (32 atoms, 3×3×3 k-mesh, further k-points of its own for the field's response): 7.2 min on 16 vCPUs (Intel Xeon).", "pydefect, finite-size charge corrections, 23 runs: 2 to 4 s each on 4 vCPUs, summing to 68 s.", "Its runs, timed or not, include those on the perfect crystal, and the semilocal search for the defect's structures."]}}